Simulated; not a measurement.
{"formula": "CaFeO2Cl", "space_group": "C2/m", "property": "lattice thermal conductivity", "of": {"temperature_K": 300}, "method": {"name": "the phonons' Boltzmann equation with three-phonon, four-phonon and isotope scattering but none by spins, and wave-like tunnelling between branches, on forces from r²SCAN+U", "program": "The DFT code, phono3py 4.13 and FourPhonon 1.3, with our own scripts for the force constants", "known_error": "In our test of r²SCAN near 300 K on 44 crystals that are bonded in three dimensions, it lay typically 13% above single crystals' measured values and 50% above polycrystals', and one in ten was off by a factor of 2. None of those was a metal or a magnet, or held hydrogen."}, "notes": ["The conductivity is a mean over directions, for the perfect lattice as it is at 0 K, whether or not that survives to this temperature.", "The force constants were fitted to the forces in 70 randomly displaced supercells, with Born charges found by perturbation theory with PBEsol+U, on the crystal as relaxed in that, with a U of 3.5 eV on Fe.", "The strongest bonds set the cubic forces' share, which says little of a loosely held atom.", "The carriers' medians are weighted by the heat that each mode carries, and that of the free path needn't be the product of the other two. These medians follow whichever modes still carry the heat, so more scattering can raise them.", "The carriers' speed along a direction is only its part that way, and the figures that name no direction are of the mean.", "Branches are counted from the lowest at each wavevector.", "The phonons' mesh has 910 wavevectors, and a listed mode's share of the heat is that of all its equivalent wavevectors together. The modes nearest Γ also stand for the longer waves that the mesh misses, so their shares, and those of the lowest frequencies, depend on the mesh.", "Tunnelling between branches is in the conductivity, and is left out of the shares of the heat and of the medians.", "An element's sites are numbered in the order in which the structure lists them.", "The heat capacity and the diffusivity too are the vibrations' alone.", "Wavevectors q are in the reciprocal axes of the conventional cell.", "The remaining notes are on the crystal's structure and ground state.", "In our tests on oxides, the gap in r²SCAN with a U missed measured ones by 0.5 eV on average, and was about as often too wide as too narrow.", "r²SCAN+U can choose the wrong magnetic order, or give one to a crystal that really has none."], "structure": {"cell": {"a": 10.04, "b": 3.821, "c": 8.719, "beta": 103.37}, "sites": [["Ca", "4i", 0.1091, 0, 0.2932], ["Fe", "4i", 0.3632, 0, 1.0006], ["O", "4i", 0.1827, 0, 0.0536], ["O", "4i", 0.4754, 0, 0.8369], ["Cl", "4i", 0.1642, 0, 0.6256]], "relaxed_in": "r²SCAN+U (U = 2.5 eV on Fe)", "starting_structure": "a measured one from the Crystallography Open Database"}, "values": {"conductivity_W_per_m_K": 5.0, "conductivity_by_axis_W_per_m_K": {"a": 5.5, "b": 7.0, "c": 2.6}, "principal_conductivities_W_per_m_K": [2.5, 5.5, 7.0], "isotopically_pure_conductivity_W_per_m_K": 5.1, "conductivity_in_100_nm_grains_W_per_m_K": 3.7, "conductivity_by_axis_within_one_100_nm_grain_W_per_m_K": {"a": 3.8, "b": 5.5, "c": 1.8}, "frequency_below_which_heat_is_carried_in_100_nm_grains_cm-1": {"50%": 91, "90%": 281}, "percent_of_heat_by_the_lowest_three_branches_in_100_nm_grains": 60, "lattice_thermal_diffusivity_mm2_per_s": 2.4, "isochoric_heat_capacity_MJ_per_m3_K": 2.11, "heat_carriers": {"median_free_path_nm": 20, "median_speed_km_per_s": 2.9, "median_lifetime_ps": 6.3, "percent_of_heat_capacity_that_carries_half_the_heat": 1.6}, "heat_carriers_along_the_best_direction": {"median_speed_km_per_s": 2.3, "median_lifetime_ps": 5.1, "percent_of_heat_capacity_that_carries_half_the_heat": 1.6}, "heat_carriers_along_the_worst_direction": {"median_speed_km_per_s": 1.7, "median_lifetime_ps": 7.6, "percent_of_heat_capacity_that_carries_half_the_heat": 0.55}, "frequency_below_which_heat_is_carried_cm-1": {"50%": 69, "90%": 233}, "percent_of_heat_by_frequency_cm-1": {"0 to 50": 36, "50 to 100": 31, "100 to 150": 12, "150 to 200": 8, "200 to 250": 4, "250 to 300": 3, "300 to 350": 2, "over 350": 4}, "percent_of_heat_by_branch": {"1": 22, "2": 32, "3": 16, "4": 4, "5": 3, "6": 2, "7 to 30": 22}, "modes_that_carry_the_most_heat": [{"branch": 2, "at": "q = (1/5, 0, −1/7)", "equivalent_wavevectors": 2, "frequency_cm-1": 28, "speed_km_per_s": 3.6, "lifetime_ps": 130, "percent_of_heat": 3.6}, {"branch": 2, "at": "q = (0, 1/13, 0)", "equivalent_wavevectors": 2, "frequency_cm-1": 25, "speed_km_per_s": 3.8, "lifetime_ps": 92, "percent_of_heat": 3.2}, {"branch": 2, "at": "q = (1/5, 0, 0)", "equivalent_wavevectors": 2, "frequency_cm-1": 23, "speed_km_per_s": 3.6, "lifetime_ps": 74, "percent_of_heat": 2.2}, {"branch": 2, "at": "q = (0, 1/13, 1/7)", "equivalent_wavevectors": 4, "frequency_cm-1": 30, "speed_km_per_s": 3.5, "lifetime_ps": 36, "percent_of_heat": 1.7}, {"branch": 3, "at": "q = (0, 1/13, 1/7)", "equivalent_wavevectors": 4, "frequency_cm-1": 47, "speed_km_per_s": 5.4, "lifetime_ps": 13, "percent_of_heat": 1.5}, {"branch": 3, "at": "q = (0, 0, 1/7)", "equivalent_wavevectors": 2, "frequency_cm-1": 28, "speed_km_per_s": 5.1, "lifetime_ps": 29, "percent_of_heat": 1.4}, {"branch": 3, "at": "q = (0, 1/13, 0)", "equivalent_wavevectors": 2, "frequency_cm-1": 42, "speed_km_per_s": 6.0, "lifetime_ps": 16, "percent_of_heat": 1.4}, {"branch": 3, "at": "q = (1/5, 0, 0)", "equivalent_wavevectors": 2, "frequency_cm-1": 43, "speed_km_per_s": 6.1, "lifetime_ps": 13, "percent_of_heat": 1.2}], "heat_capacity_weighted_anharmonic_linewidth_percent_of_frequency": 2.0, "cubic_forces_at_classical_thermal_displacements_percent_of_harmonic": 18, "four_phonon_percent_of_heat_carrying_phonons_scattering": 10, "tunnelling_percent_of_conductivity": 6}, "ground_state": {"method": "r²SCAN+U", "program": "dft", "energy_above_hull_meV_per_atom": 0, "magnetic_order": "antiferromagnetic"}, "notes_on_the_results": {"notes": ["The direction of the lowest principal value lies 1° from the normal to a and b.", "The forces are those of the antiferromagnetic state that was calculated, at 0 K. Its spins then have less symmetry than the crystal, so the fit averages the force constants over their domains, and misses the harmonic forces by 1.5%. Heat that the spins carry is left out, and so is their scattering of phonons. That scattering would lower the lattice's part, above all where the spins are disordered. In our test at 300 K, MnF₂, MnO and MnTe, and NiO and Fe₂O₃ with a U, came out at 0.7 to 1.4 times their measured conductivities, but Cr₂O₃ at 3.4 times.", "The conductivity would be 13% higher without four-phonon scattering, and 3% lower in the relaxation-time approximation.", "Our own correction for the longest sound waves, which phono3py's mesh samples poorly, gives 11% of the conductivity.", "The grains' walls are taken to scatter every phonon. The conductivity in grains includes 0.29 W/(m K) of tunnelling, which was calculated again with the walls' scattering added to the modes' widths. The values by axis within one grain include tunnelling.", "Tunnelling isn't calculated again for the mean values without four-phonon scattering and with one isotope of each element, but is held at 0.29 W/(m K).", "By the fitted force constants, the lowest optical mode at Γ is 100 cm⁻¹, moving the atoms mostly along b, with 88% of its kinetic energy on Cl; and the lowest mode of the waves that double the cell, at q = (0, 0, 1/2), is 28 cm⁻¹, moving the atoms mostly along b, with 39% of its kinetic energy on Fe, 25% on Ca, 22% on O (11% on O1 and 11% on O2) and 14% on Cl. Under 40 cm⁻¹ the fit can be off by tens of cm⁻¹, and can hide a weak instability. A mode can be low because its atoms are heavy, so these shares needn't show which atom is held most loosely.", "A separate calculation of its harmonic spectrum, by frozen waves, found no imaginary mode at its own wavevectors."]}, "run_times": {"this_property": ["Drawing of randomly displaced supercells: 2 s on 4 vCPUs (AMD EPYC).", "r²SCAN+U single point, 74 runs (spin-polarised): from 13 s (60 atoms, 4 k-points) to 74 s (100 atoms, 2×2×2 k-mesh) on 16 vCPUs, summing to 40 min.", "PBEsol+U single point (20 atoms, 36 k-points, spin-polarised): 16 s on 4 vCPUs (AMD EPYC).", "PBEsol+U single point (20 atoms, 140 k-points, spin-polarised): 20 s on 16 vCPUs (AMD EPYC).", "PBEsol+U relaxation (20 atoms, 36 k-points, spin-polarised, 5 steps): 11 s on 16 vCPUs (AMD EPYC).", "PBEsol+U single point with band energies, 2 runs (20 atoms, 140 k-points, spin-polarised): 22 s (bands at 29 k-points) and 29 s (bands at 129 k-points) on 16 vCPUs (AMD EPYC).", "PBEsol+U DFPT permittivity and Born charges with their ground state (20 atoms, 60 k-points, further k-points of its own for the field's response, spin-polarised): 58 s on 16 vCPUs (AMD EPYC).", "phono3py and FourPhonon, phonon Boltzmann transport with three-phonon scattering and randomly sampled four-phonon processes, after a fit of force constants to given forces (10 atoms, 910 three-phonon q-points): 5.2 min on 16 vCPUs (AMD EPYC).", "Together these used 13 vCPU-hours."]}}